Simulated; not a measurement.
{"formula": "SrSi(BO3)2", "space_group": "R-3", "property": "elastic stiffness", "method": {"name": "r²SCAN, from the stresses under strains of about 1% with the atoms relaxed, at 0 K", "program": "dft", "known_error": "In our tests of r²SCAN on semiconductors and insulators without moments, the bulk modulus was typically 6% from the measured one (167 crystals), and the shear modulus 4%, mostly too high (57)."}, "notes": ["The constants are the independent ones, in Voigt's notation, with x along a and y in the plane of a and b.", "The first three moduli are a polycrystal's, as Hill's means of Reuss's and Voigt's bounds, and they give the sound speeds and the Debye temperature. The hydrostatic bulk modulus is a single crystal's, in the limit of zero pressure. The minimum conductivity is Cahill's estimate of what vibrations alone would carry in the same solid fully disordered, at high temperature, and isn't the crystal's.", "An elastically stable crystal can still have unstable vibrations.", "The remaining notes are on the crystal's structure and ground state.", "The gap in r²SCAN is typically 20 to 30% too narrow, by our tests."], "caution": "Some of these results are doubtful; see the notes after them.", "values": {"bulk_modulus_GPa": 143, "shear_modulus_GPa": 70.9, "young_modulus_GPa": 182, "poisson_ratio": 0.29, "elastically_stable": true, "elastic_constants_GPa": {"C11": 365, "C12": 86.6, "C13": 88.5, "C33": 146, "C44": 44.9, "C14": 17.4, "C15": -29.4}, "density_g_per_cm3": 3.81, "hydrostatic_bulk_modulus_GPa": 129, "bulk_modulus_bounds_GPa": [129, 156], "shear_modulus_bounds_GPa": [55.1, 86.7], "universal_anisotropy_index": 3.1, "bulk_over_shear_modulus": 2.01, "young_moduli_along_x_y_z_GPa": [274, 274, 112], "linear_compressibilities_along_x_y_z_per_TPa": [1.15, 1.15, 5.44], "longitudinal_sound_speed_km_per_s": 7.89, "transverse_sound_speed_km_per_s": 4.32, "mean_sound_speed_km_per_s": 4.81, "debye_temperature_K": 661, "minimum_lattice_thermal_conductivity_W_per_m_K": 2.0}, "structure": {"cell": {"a": 4.688, "c": 16.048}, "sites": [["Sr", "3a", 0, 0, 0], ["Si", "3b", 0, 0, 0.5], ["B", "6c", 0, 0, 0.2268], ["O", "18f", 0.01, 0.4205, 0.8984]], "relaxed_in": "r²SCAN", "starting_structure": "a calculated one from the Open Quantum Materials Database"}, "ground_state": {"method": "r²SCAN", "program": "dft", "energy_above_hull_meV_per_atom": 85, "magnetic_order": "none"}, "notes_on_the_results": {"notes": ["The crystal is so anisotropic that its polycrystal's shear modulus, and what follows from that, is only a rough guide."]}, "run_times": {"this_property": ["r²SCAN relaxation in a fixed cell for the elastic constants, 4 runs (10 atoms, 196 k-points, 5 steps): 9 to 13 s each on 16 vCPUs, summing to 43 s.", "r²SCAN relaxation in a fixed cell for the elastic constants (10 atoms, 196 k-points, 1 step): 7 s on 4 vCPUs (Intel Xeon).", "Together these used 12 vCPU-minutes."]}}